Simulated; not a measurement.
{"material": "amorphous Ga₂O₃ on monolayer WSe₂", "family": "amorphous insulators on monolayer channels", "design": {"channel": "WSe2", "host": "Ga", "guest": null, "share": 0.5, "nitrogen": 0}, "what": "one periodic stack of amorphous Ga₂O₃ and monolayer WSe₂, with two interfaces", "formula": "Ga58W12H8O91Se24", "method": "A stack is periodic, with one perfect trigonal prismatic sheet of 12 formula units between the two faces of a film of the insulator. The film was melted and quenched alone by the learned potential PET-MAD, with every mass set to 25 u, and four hydrogens on each face, which extra anions balance (two H₂O in an oxide). Restraints kept it within 21 Å, the anions apart, and each hydrogen on an anion near its face. That potential, with D3's dispersion, laid the sheet on the film and set the stack's height. Then r²SCAN+rVV10 relaxed its atoms for up to about eight steps at Γ, and r²SCAN at one other k-point lined up the sheet and the film's middle by the potentials at their atoms. The insulator's edges are medians over 6 cells of the glass alone, which PET-MAD quenched and r²SCAN relaxed. They are from PBE0 with 1/ε∞ of exact exchange, in one snapshot of PET-MAD's zero-point and 300 K vibrations. The sheet is cut from the 2H crystal, as r²SCAN+rVV10 relaxes that. Its edges are the free sheet's in HSE06, each moved as spin–orbit coupling moves r²SCAN's. The code is our DFT code, but for the crystal, the spin–orbit shifts and the glass's ε∞, which are VASP's.", "check_against_measurements": {"summary": "This method failed its check, against 20 barriers for holes by photoemission on MoS₂ and WS₂ of one or more layers. A change of insulator was 1.31 eV off (root mean square), where 0.5 was allowed and predicting no change gives 1.28. The values were 1.0 eV off, and the worst, one each of TiO₂ and ZnO, 2.5 eV. Three changes of channel on silica were 0.95 eV off, against 0.57. Six conduction edges by internal photoemission were from 0.4 eV too low to 1.4 eV too high. These figures are from before hydrogen was tethered to the anions in the melt. The channel's gap, which the barrier for electrons subtracts, is unchecked, as are the density, the permittivity and the bonds.", "properties": {}}, "caveats": ["The barriers rest on the dipoles of the film's faces, which the potential and the assumed amount of hydrogen set, and the standard errors leave that out. The potential feels no long-range field, and nothing keeps a film unpolarised. So a stack's barriers are for the film's middle, between faces whose own can differ by 2 eV. An insulator that is grown on a sheet may meet it quite differently, and its screening of the sheet's gap isn't included.", "A stack has a gap if r²SCAN gives it over 0.3 eV at its one k-point. The others are averaged in, and the mean is unsound if they are the majority.", "By our own rule, a cell is partly crystallised if its cations' strongest Bragg peak is over half a perfect crystal's. Glassy ones have 0.15 to 0.4 of it, and some lie between.", "The hybrid's gaps of these glasses can miss those of real films by about 2 eV either way. Silica's is 9.9 eV against a measured 8.9 (Afanas'ev and Stesmans, 2000).", "The quick quench leaves defects in some films, such as molecules of water, or silicon with under four anions."], "this_stack": {"electron_barrier_ev": -0.765, "hole_barrier_ev": 3.688, "r2scan_gap_at_one_k_point_ev": 1.223}, "mean_of_all_stacks": {"electron_barrier_ev": -0.771, "hole_barrier_ev": 3.694, "percent_with_a_gap": 100.0}, "partly_crystallised": false, "strongest_bragg_peak_of_the_cations": 0.2, "closest_pair_across_without_hydrogen": {"atoms": "Se–O", "angstrom": 2.99}, "hydrogens_on_no_anion": 0, "oxygens_with_two_or_more_hydrogens": 0, "quench_ps": 15.6, "structure_from_learned_potential": {"lattice_angstrom": [[11.424, 0.0, 0.0], [-5.712, 9.894, 0.0], [0.0, 0.0, 26.709]], "sites_fractional": [["W", 0.136, 0.659, 0.0654], ["Se", 0.8025, 0.3261, 0.0039], ["Se", 0.8033, 0.3265, 0.1282], ["W", 0.3019, 0.992, 0.0652], ["Se", 0.9694, 0.6584, 0.0031], ["Se", 0.9696, 0.6595, 0.1278], ["W", 0.1358, 0.1581, 0.0654], ["Se", 0.8026, 0.8249, 0.0026], ["Se", 0.8028, 0.8253, 0.1275], ["W", 0.3025, 0.492, 0.0656], ["Se", 0.9702, 0.16, 0.0031], ["Se", 0.9696, 0.159, 0.1276], ["W", 0.4676, 0.8236, 0.0654], ["Se", 0.1363, 0.4923, 0.0033], ["Se", 0.1362, 0.4928, 0.1279], ["W", 0.4691, 0.3252, 0.0656], ["Se", 0.1356, 0.9918, 0.0026], ["Se", 0.1355, 0.9915, 0.1276], ["W", 0.636, 0.6585, 0.0652], ["Se", 0.3024, 0.3249, 0.0034], ["Se", 0.3022, 0.325, 0.1279], ["W", 0.8046, 0.9921, 0.0652], ["Se", 0.4687, 0.6579, 0.003], ["Se", 0.4695, 0.6578, 0.1275], ["W", 0.636, 0.1608, 0.066], ["Se", 0.3024, 0.825, 0.0029], ["Se", 0.3018, 0.8257, 0.1273], ["W", 0.8026, 0.4927, 0.0657], ["Se", 0.4699, 0.1591, 0.0032], ["Se", 0.4684, 0.1582, 0.1279], ["W", 0.9694, 0.8254, 0.0651], ["Se", 0.6358, 0.4916, 0.0033], ["Se", 0.6357, 0.4921, 0.1279], ["W", 0.9699, 0.3263, 0.0656], ["Se", 0.6351, 0.9925, 0.0048], ["Se", 0.6373, 0.9927, 0.1267], ["Ga", 0.1746, 0.9738, 0.6561], ["O", 0.0338, 0.5786, 0.8352], ["O", 0.4153, 0.481, 0.6113], ["O", 0.1346, 0.6726, 0.3842], ["O", 0.524, 0.3743, 0.694], ["O", 0.488, 0.7034, 0.7807], ["Ga", 0.0002, 0.7107, 0.4095], ["Ga", 0.8774, 0.2094, 0.8682], ["Ga", 0.406, 0.6877, 0.6999], ["Ga", 0.7263, 0.6862, 0.4516], ["O", 0.1501, 0.7052, 0.5825], ["Ga", 0.739, 0.9823, 0.3196], ["O", 0.5239, 0.7247, 0.8799], ["O", 0.9265, 0.7782, 0.5605], ["O", 0.0923, 0.494, 0.4615], ["O", 0.2405, 0.4674, 0.8235], ["O", 0.7564, 0.4416, 0.7561], ["Ga", 0.4269, 0.3198, 0.8415], ["O", 0.8312, 0.8963, 0.3143], ["Ga", 0.1124, 0.621, 0.5168], ["O", 0.4668, 0.7951, 0.4209], ["O", 0.7675, 0.1509, 0.7454], ["O", 0.0124, 0.089, 0.3862], ["O", 0.0986, 0.4418, 0.637], ["O", 0.6139, 0.3189, 0.2942], ["Ga", 0.5322, 0.9502, 0.3856], ["O", 0.4804, 0.8724, 0.7212], ["O", 0.1507, 0.2967, 0.3174], ["O", 0.1429, 0.2607, 0.5216], ["O", 0.4163, 0.4418, 0.8859], ["Ga", 0.48, 0.2829, 0.3378], ["O", 0.2593, 0.2232, 0.8074], ["Ga", 0.9463, 0.9113, 0.3638], ["O", 0.3079, 0.1313, 0.3206], ["O", 0.032, 0.7141, 0.4792], ["O", 0.5196, 0.4744, 0.8008], ["O", 0.3988, 0.9955, 0.3873], ["Ga", 0.7059, 0.1688, 0.4961], ["O", 0.0464, 0.8253, 0.8713], ["O", 0.0781, 0.2503, 0.7328], ["O", 0.7675, 0.3282, 0.4644], ["O", 0.0476, 0.0142, 0.4931], ["O", 0.4813, 0.2229, 0.5989], ["O", 0.4619, 0.2037, 0.8736], ["O", 0.7535, 0.6877, 0.7444], ["Ga", 0.5675, 0.1094, 0.6105], ["O", 0.8563, 0.1363, 0.4815], ["Ga", 0.0965, 0.4028, 0.7036], ["Ga", 0.2134, 0.1788, 0.4737], ["Ga", 0.3023, 0.815, 0.6196], ["Ga", 0.4625, 0.1888, 0.71], ["Ga", 0.4139, 0.4826, 0.4108], ["Ga", 0.2145, 0.2128, 0.3649], ["Ga", 0.4378, 0.0743, 0.83], ["O", 0.772, 0.9459, 0.7096], ["O", 0.8614, 0.5239, 0.4022], ["O", 0.0978, 0.4877, 0.3021], ["O", 0.5459, 0.2785, 0.4037], ["O", 0.3897, 0.3785, 0.3512], ["Ga", 0.9319, 0.819, 0.7301], ["O", 0.007, 0.9834, 0.7632], ["O", 0.743, 0.9122, 0.8033], ["Ga", 0.6813, 0.9486, 0.5763], ["O", 0.4803, 0.8704, 0.2161], ["O", 0.5802, 0.1491, 0.6785], ["Ga", 0.8898, 0.1286, 0.4147], ["Ga", 0.63, 0.4981, 0.7461], ["O", 0.2744, 0.1061, 0.7081], ["Ga", 0.2709, 0.5176, 0.6038], ["O", 0.6074, 0.9717, 0.6336], ["O", 0.8813, 0.7806, 0.4141], ["O", 0.1998, 0.5179, 0.5447], ["O", 0.7281, 0.5509, 0.4923], ["O", 0.7007, 0.7984, 0.5988], ["Ga", 0.8893, 0.879, 0.6058], ["O", 0.283, 0.7371, 0.4846], ["Ga", 0.9963, 0.3096, 0.3211], ["Ga", 0.1143, 0.7751, 0.8202], ["Ga", 0.5161, 0.3842, 0.6233], ["O", 0.7218, 0.031, 0.3866], ["Ga", 0.6346, 0.8906, 0.8565], ["O", 0.2611, 0.9695, 0.8052], ["O", 0.2571, 0.9569, 0.5075], ["O", 0.5528, 0.6625, 0.6918], ["O", 0.251, 0.5563, 0.7274], ["Ga", 0.0155, 0.5475, 0.6159], ["O", 0.2671, 0.8165, 0.2996], ["O", 0.5277, 0.1901, 0.7743], ["O", 0.9399, 0.2974, 0.3867], ["O", 0.0029, 0.4473, 0.7504], ["Ga", 0.0697, 0.8706, 0.514], ["Ga", 0.4127, 0.7933, 0.2762], ["O", 0.9487, 0.6233, 0.2874], ["O", 0.9617, 0.353, 0.9087], ["O", 0.518, 0.9655, 0.8334], ["O", 0.6011, 0.5417, 0.413], ["O", 0.3113, 0.5555, 0.3801], ["Ga", 0.9007, 0.4533, 0.8747], ["O", 0.377, 0.6202, 0.2729], ["O", 0.6936, 0.8039, 0.4815], ["Ga", 0.397, 0.9082, 0.5115], ["Ga", 0.5153, 0.7448, 0.4818], ["O", 0.6719, 0.5417, 0.6042], ["O", 0.399, 0.5591, 0.4745], ["Ga", 0.5833, 0.6409, 0.6256], ["O", 0.8788, 0.0274, 0.5798], ["Ga", 0.6504, 0.021, 0.699], ["Ga", 0.8122, 0.5863, 0.5535], ["O", 0.5248, 0.0625, 0.4738], ["O", 0.177, 0.0412, 0.5944], ["O", 0.5546, 0.9171, 0.3174], ["Ga", 0.2101, 0.4282, 0.4881], ["O", 0.2379, 0.3291, 0.4331], ["O", 0.9199, 0.5622, 0.6652], ["Ga", 0.4437, 0.58, 0.8361], ["Ga", 0.9291, 0.4201, 0.4285], ["O", 0.0796, 0.8625, 0.3563], ["Ga", 0.1055, 0.652, 0.3137], ["Ga", 0.429, 0.8329, 0.7866], ["Ga", 0.4154, 0.1275, 0.4399], ["Ga", 0.6853, 0.4324, 0.4348], ["Ga", 0.274, 0.6688, 0.4192], ["Ga", 0.7204, 0.2677, 0.7745], ["O", 0.9221, 0.509, 0.5556], ["O", 0.9809, 0.8827, 0.6644], ["Ga", 0.1559, 0.5542, 0.794], ["O", 0.3818, 0.2154, 0.5004], ["Ga", 0.6631, 0.7875, 0.7477], ["Ga", 0.883, 0.0656, 0.7635], ["Ga", 0.932, 0.5552, 0.7317], ["Ga", 0.1471, 0.2934, 0.7979], ["O", 0.4027, 0.9738, 0.5804], ["Ga", 0.9743, 0.1105, 0.5244], ["O", 0.8374, 0.1677, 0.2907], ["O", 0.0173, 0.7318, 0.7567], ["O", 0.5263, 0.8568, 0.534], ["Ga", 0.1915, 0.0624, 0.7719], ["O", 0.2548, 0.7386, 0.8022], ["O", 0.2511, 0.1116, 0.4152], ["O", 0.6991, 0.1366, 0.5624], ["O", 0.7806, 0.2857, 0.8388], ["Ga", 0.3313, 0.1018, 0.557], ["O", 0.3646, 0.6931, 0.632], ["O", 0.245, 0.8687, 0.672], ["Ga", 0.2705, 0.489, 0.315], ["Ga", 0.2633, 0.9579, 0.34], ["O", 0.7576, 0.0374, 0.8961], ["O", 0.806, 0.5281, 0.8995], ["O", 0.974, 0.1739, 0.8222], ["H", 0.6908, 0.408, 0.2992], ["H", 0.9438, 0.7048, 0.2863], ["H", 0.7718, 0.197, 0.2854], ["H", 0.476, 0.7985, 0.1959], ["H", 0.344, 0.4126, 0.91], ["H", 0.9643, 0.7466, 0.8825], ["H", 0.713, 0.4593, 0.9043], ["H", 0.72, 0.0417, 0.9284]]}, "structure_after_r2scan": {"lattice_angstrom": [[11.424, 0.0, 0.0], [-5.712, 9.894, 0.0], [0.0, 0.0, 26.709]], "sites_fractional": [["W", 0.116, 0.6918, 0.0629], ["Se", 0.7831, 0.3585, 0.0005], ["Se", 0.7826, 0.3585, 0.1256], ["W", 0.2827, 0.0248, 0.0627], ["Se", 0.9497, 0.6917, 0.0002], ["Se", 0.9493, 0.6917, 0.1255], ["W", 0.1153, 0.1902, 0.063], ["Se", 0.7828, 0.8577, 0.9998], ["Se", 0.7821, 0.8577, 0.1253], ["W", 0.2814, 0.5245, 0.0627], ["Se", 0.9499, 0.1917, 0.0007], ["Se", 0.949, 0.1909, 0.1256], ["W", 0.4479, 0.8569, 0.0627], ["Se", 0.115, 0.525, 0.0002], ["Se", 0.1158, 0.525, 0.1256], ["W", 0.4493, 0.3578, 0.0628], ["Se", 0.1159, 0.0243, 0.0001], ["Se", 0.1158, 0.024, 0.1254], ["W", 0.6162, 0.6912, 0.0623], ["Se", 0.2815, 0.3573, 0.0007], ["Se", 0.2823, 0.3578, 0.1252], ["W", 0.7834, 0.0245, 0.0627], ["Se", 0.4483, 0.6905, 1.0], ["Se", 0.449, 0.6896, 0.1244], ["W", 0.6157, 0.1933, 0.0628], ["Se", 0.282, 0.8579, 1.0], ["Se", 0.2826, 0.8582, 0.1254], ["W", 0.7829, 0.5251, 0.0629], ["Se", 0.4487, 0.1916, 0.0001], ["Se", 0.449, 0.1916, 0.1256], ["W", 0.9491, 0.8579, 0.0627], ["Se", 0.6162, 0.5244, 0.0], ["Se", 0.616, 0.5248, 0.1252], ["W", 0.9494, 0.3582, 0.0629], ["Se", 0.6148, 0.0253, 0.0012], ["Se", 0.6167, 0.0262, 0.1244], ["Ga", 0.1782, 0.9649, 0.6572], ["O", 0.0347, 0.5714, 0.8336], ["O", 0.4204, 0.4721, 0.6117], ["O", 0.1397, 0.6632, 0.3856], ["O", 0.5274, 0.3649, 0.694], ["O", 0.4898, 0.6922, 0.7796], ["Ga", 0.0062, 0.7027, 0.4103], ["Ga", 0.8785, 0.2048, 0.8698], ["Ga", 0.411, 0.6751, 0.7018], ["Ga", 0.7329, 0.6783, 0.4533], ["O", 0.1568, 0.6968, 0.5836], ["Ga", 0.7435, 0.9737, 0.3207], ["O", 0.525, 0.7161, 0.8783], ["O", 0.9312, 0.7695, 0.5612], ["O", 0.0969, 0.4843, 0.4629], ["O", 0.2419, 0.4585, 0.8241], ["O", 0.7587, 0.4326, 0.7548], ["Ga", 0.4303, 0.3104, 0.8422], ["O", 0.837, 0.8888, 0.3168], ["Ga", 0.1174, 0.6118, 0.5179], ["O", 0.4725, 0.7887, 0.4224], ["O", 0.7704, 0.1423, 0.7453], ["O", 0.0199, 0.0826, 0.3874], ["O", 0.1028, 0.4319, 0.6376], ["O", 0.6238, 0.3098, 0.2978], ["Ga", 0.5383, 0.9429, 0.3866], ["O", 0.485, 0.8623, 0.7211], ["O", 0.1579, 0.2909, 0.319], ["O", 0.1479, 0.2526, 0.5224], ["O", 0.4191, 0.4328, 0.8852], ["Ga", 0.4867, 0.2757, 0.339], ["O", 0.2614, 0.2145, 0.8081], ["Ga", 0.9527, 0.9037, 0.3659], ["O", 0.315, 0.1248, 0.3219], ["O", 0.0377, 0.7051, 0.4801], ["O", 0.5201, 0.4635, 0.8001], ["O", 0.405, 0.9883, 0.3883], ["Ga", 0.7119, 0.1601, 0.4965], ["O", 0.051, 0.823, 0.8682], ["O", 0.0759, 0.2375, 0.7348], ["O", 0.7731, 0.3195, 0.4648], ["O", 0.0535, 0.0059, 0.4939], ["O", 0.4874, 0.2149, 0.5987], ["O", 0.4649, 0.1938, 0.8735], ["O", 0.7573, 0.6793, 0.7455], ["Ga", 0.5729, 0.1011, 0.611], ["O", 0.863, 0.1289, 0.4821], ["Ga", 0.0986, 0.3904, 0.7043], ["Ga", 0.2195, 0.1715, 0.4747], ["Ga", 0.3091, 0.8065, 0.621], ["Ga", 0.4649, 0.1795, 0.7103], ["Ga", 0.4206, 0.4757, 0.4119], ["Ga", 0.2219, 0.2063, 0.3659], ["Ga", 0.4413, 0.0648, 0.83], ["O", 0.7765, 0.9369, 0.7102], ["O", 0.8671, 0.5164, 0.4033], ["O", 0.1036, 0.4808, 0.3037], ["O", 0.5509, 0.2711, 0.4054], ["O", 0.397, 0.3713, 0.3527], ["Ga", 0.935, 0.8113, 0.7308], ["O", 0.0101, 0.9754, 0.7637], ["O", 0.745, 0.9052, 0.8038], ["Ga", 0.6867, 0.9396, 0.5768], ["O", 0.481, 0.883, 0.2191], ["O", 0.5817, 0.1383, 0.6789], ["Ga", 0.8966, 0.1224, 0.4152], ["Ga", 0.6327, 0.4898, 0.7463], ["O", 0.2769, 0.0979, 0.7086], ["Ga", 0.276, 0.5087, 0.6052], ["O", 0.6138, 0.9639, 0.6339], ["O", 0.8876, 0.773, 0.416], ["O", 0.2072, 0.5105, 0.5457], ["O", 0.7348, 0.5426, 0.4935], ["O", 0.706, 0.7895, 0.5992], ["Ga", 0.8944, 0.8707, 0.6064], ["O", 0.2874, 0.7282, 0.4856], ["Ga", 0.0029, 0.3025, 0.3216], ["Ga", 0.1183, 0.7664, 0.8192], ["Ga", 0.5205, 0.3753, 0.6236], ["O", 0.7278, 0.0231, 0.388], ["Ga", 0.6389, 0.8843, 0.858], ["O", 0.2655, 0.9607, 0.8044], ["O", 0.2617, 0.9471, 0.5083], ["O", 0.5592, 0.6528, 0.692], ["O", 0.2548, 0.541, 0.7274], ["Ga", 0.0221, 0.5395, 0.6168], ["O", 0.2713, 0.8094, 0.3017], ["O", 0.5306, 0.1813, 0.7741], ["O", 0.9466, 0.2905, 0.3873], ["O", 0.0057, 0.4384, 0.7497], ["Ga", 0.0742, 0.8613, 0.5144], ["Ga", 0.4178, 0.7898, 0.276], ["O", 0.9508, 0.6132, 0.292], ["O", 0.9629, 0.3534, 0.9078], ["O", 0.5205, 0.956, 0.8332], ["O", 0.6073, 0.5349, 0.4145], ["O", 0.3177, 0.5483, 0.3814], ["Ga", 0.8978, 0.4492, 0.8736], ["O", 0.383, 0.6173, 0.2748], ["O", 0.7005, 0.7972, 0.4827], ["Ga", 0.402, 0.8989, 0.5123], ["Ga", 0.5217, 0.737, 0.4827], ["O", 0.6772, 0.5322, 0.6045], ["O", 0.4055, 0.5517, 0.4756], ["Ga", 0.589, 0.6316, 0.6259], ["O", 0.8842, 0.019, 0.5803], ["Ga", 0.6542, 0.011, 0.6996], ["Ga", 0.8184, 0.5779, 0.5547], ["O", 0.5299, 0.0539, 0.475], ["O", 0.182, 0.0325, 0.5952], ["O", 0.5598, 0.9074, 0.319], ["Ga", 0.2161, 0.4205, 0.4892], ["O", 0.2449, 0.3223, 0.4343], ["O", 0.9234, 0.5531, 0.665], ["Ga", 0.4458, 0.5696, 0.8359], ["Ga", 0.9351, 0.4125, 0.4291], ["O", 0.0867, 0.8563, 0.3584], ["Ga", 0.1114, 0.6449, 0.315], ["Ga", 0.433, 0.8236, 0.7866], ["Ga", 0.4212, 0.1196, 0.4409], ["Ga", 0.6916, 0.4246, 0.4357], ["Ga", 0.2802, 0.6617, 0.4201], ["Ga", 0.7229, 0.2594, 0.7742], ["O", 0.9289, 0.5012, 0.5563], ["O", 0.9849, 0.8735, 0.6648], ["Ga", 0.1566, 0.5436, 0.7945], ["O", 0.3867, 0.2058, 0.5014], ["Ga", 0.6679, 0.7797, 0.7489], ["Ga", 0.8874, 0.0596, 0.7645], ["Ga", 0.935, 0.547, 0.7318], ["Ga", 0.1475, 0.2832, 0.8001], ["O", 0.4079, 0.9648, 0.5811], ["Ga", 0.9797, 0.1017, 0.5249], ["O", 0.8447, 0.1582, 0.292], ["O", 0.0219, 0.7242, 0.7554], ["O", 0.5312, 0.8476, 0.5349], ["Ga", 0.1943, 0.0541, 0.7729], ["O", 0.2574, 0.7284, 0.7996], ["O", 0.2575, 0.1048, 0.4163], ["O", 0.7041, 0.1279, 0.5627], ["O", 0.7818, 0.2787, 0.8382], ["Ga", 0.336, 0.0915, 0.5579], ["O", 0.3694, 0.6833, 0.6335], ["O", 0.2511, 0.8617, 0.6727], ["Ga", 0.2766, 0.4837, 0.3159], ["Ga", 0.2694, 0.9508, 0.3409], ["O", 0.7557, 0.0331, 0.8973], ["O", 0.8095, 0.5366, 0.8906], ["O", 0.9746, 0.1661, 0.8242], ["H", 0.6988, 0.4012, 0.3003], ["H", 0.9479, 0.694, 0.2843], ["H", 0.7814, 0.1874, 0.282], ["H", 0.4758, 0.8207, 0.1937], ["H", 0.3529, 0.4075, 0.9118], ["H", 0.9683, 0.7471, 0.8808], ["H", 0.7296, 0.485, 0.9105], ["H", 0.7128, 0.0401, 0.9281]]}, "definitions": "The barrier for holes is the channel's valence edge less the insulator's, and that for electrons is the insulator's conduction edge less the channel's. By our own rule, the glass's valence edge passes over one filled level for every 20 anions, which in oxides usually puts it 0.2 to 0.7 eV under the highest, and with nitrogen can put it further. Its conduction edge passes over up to as many empty levels that are spread over fewer than ten atoms.", "run_times": ["r²SCAN and HSE06 on the channel in our DFT code, 2 runs (3 to 12 atoms): 24 to 45 s each on 16 vCPUs (AMD EPYC, Intel Xeon).", "melt, quench and vibrations of the glass with PET-MAD, 6 runs (125 atoms): 2,142 to 2,286 s each on 4 vCPUs (AMD EPYC).", "r²SCAN relaxation of the glass in our DFT code, 6 runs (125 atoms): 135 to 645 s each on 16 vCPUs (AMD EPYC, Intel Xeon).", "levels of the glass in our DFT code, once with HSE06 and twice with dielectric-dependent PBE0, 6 runs (125 atoms): 434 to 827 s each on 16 vCPUs (AMD EPYC).", "melt and quench of the film with PET-MAD, 16 runs (157 atoms): 2,646 to 3,785 s each on 4 vCPUs (AMD EPYC).", "relaxation of the sheet on the film with PET-MAD and D3, 16 runs (193 atoms): 417 to 870 s each on 4 vCPUs (AMD EPYC).", "r²SCAN+rVV10 relaxation of the stack in our DFT code, 15 runs (193 atoms): 83 to 254 s each on 16 vCPUs (AMD EPYC, Intel Xeon).", "r²SCAN+rVV10 relaxation of the stack in our DFT code, with no result as it stopped with an error, 2 runs: 199 to 214 s each on 16 vCPUs (AMD EPYC)."]}